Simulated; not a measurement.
{"formula": "LaAu3Sc4O12", "space_group": "Im-3", "property": "infrared spectrum", "method": {"name": "r²SCAN, from the harmonic vibrations at Γ and the Born charges", "program": "dft", "known_error": "In our tests of r²SCAN on 200 measured infrared and Raman lines of 41 crystals, half of the frequencies were within 1.6% and nine in ten within 7%, soft ones worst, but no intensity was compared with a measurement."}, "notes": ["By symmetry, the optical modes are 2Ag + 2Eg + 4Tg, seen in Raman spectra alone; 11Tu, seen in infrared spectra alone; and 2Au + 2Eu, seen in neither.", "Only a few kinds of bond are examined in naming a mode's motion, so it may also stretch others.", "The lines are at their harmonic, transverse frequencies. Stability away from Γ wasn't calculated. Intensities are areas, averaged over directions and for a mole of the formula as it's written. A relative one has the largest as 100, and is null where symmetry forbids the line. Only the main shares of the kinetic energy are given.", "The values leave out spin–orbit coupling.", "The remaining notes are on the crystal's structure and ground state.", "In our tests on compounds of Rh, Ir, Pd, Pt or Au with oxygen or a halogen, the gap in r²SCAN was typically 30 to 50% narrower than HSE06's, which may itself be too wide."], "values": {"infrared_active_lines": 11, "strongest_line_cm-1": 455, "its_intensity_km_per_mol": 9921, "total_intensity_km_per_mol": 19066, "highest_polar_longitudinal_frequency_cm-1": 651, "lines": [{"frequency_cm-1": 91, "symmetry": "Tu", "relative_intensity": 3, "raman_active": false, "kinetic_energy": "La 43%, Au 38%"}, {"frequency_cm-1": 108, "symmetry": "Tu", "relative_intensity": 1, "raman_active": false, "kinetic_energy": "Au 77%"}, {"frequency_cm-1": 116, "symmetry": "Tu", "relative_intensity": 2, "raman_active": false, "kinetic_energy": "Au 68%, La 26%"}, {"frequency_cm-1": 151, "symmetry": "Eu", "relative_intensity": null, "raman_active": false, "kinetic_energy": "Sc 89%"}, {"frequency_cm-1": 199, "symmetry": "Tu", "relative_intensity": 7, "raman_active": false, "kinetic_energy": "Sc 69%, Au 21%"}, {"frequency_cm-1": 227, "symmetry": "Au", "relative_intensity": null, "raman_active": false, "kinetic_energy": "Sc 86%"}, {"frequency_cm-1": 250, "symmetry": "Tg", "relative_intensity": null, "raman_active": true, "kinetic_energy": "O 100%"}, {"frequency_cm-1": 273, "symmetry": "Tu", "relative_intensity": 14, "raman_active": false, "kinetic_energy": "O 82%"}, {"frequency_cm-1": 295, "symmetry": "Tu", "relative_intensity": 16, "raman_active": false, "kinetic_energy": "Sc 84%"}, {"frequency_cm-1": 322, "symmetry": "Tu", "relative_intensity": 3, "raman_active": false, "kinetic_energy": "Sc 53%, O 41%"}, {"frequency_cm-1": 328, "symmetry": "Eg", "relative_intensity": null, "raman_active": true, "kinetic_energy": "O 100%"}, {"frequency_cm-1": 393, "symmetry": "Tu", "relative_intensity": 31, "raman_active": false, "kinetic_energy": "O 52%, Sc 36%"}, {"frequency_cm-1": 422, "symmetry": "Ag", "relative_intensity": null, "raman_active": true, "kinetic_energy": "O 100%"}, {"frequency_cm-1": 455, "symmetry": "Tu", "relative_intensity": 100, "raman_active": false, "kinetic_energy": "O 88%", "motion": "stretches Sc–O"}, {"frequency_cm-1": 456, "symmetry": "Tg", "relative_intensity": null, "raman_active": true, "kinetic_energy": "O 100%", "motion": "stretches Sc–O"}, {"frequency_cm-1": 460, "symmetry": "Au", "relative_intensity": null, "raman_active": false, "kinetic_energy": "O 86%", "motion": "stretches Sc–O"}, {"frequency_cm-1": 464, "symmetry": "Eu", "relative_intensity": null, "raman_active": false, "kinetic_energy": "O 89%", "motion": "stretches Sc–O"}, {"frequency_cm-1": 524, "symmetry": "Tg", "relative_intensity": null, "raman_active": true, "kinetic_energy": "O 100%", "motion": "stretches Au–O and Sc–O"}, {"frequency_cm-1": 532, "symmetry": "Tu", "relative_intensity": 8, "raman_active": false, "kinetic_energy": "O 87%", "motion": "stretches Au–O"}, {"frequency_cm-1": 545, "symmetry": "Tu", "relative_intensity": 7, "raman_active": false, "kinetic_energy": "O 93%", "motion": "stretches Au–O"}, {"frequency_cm-1": 581, "symmetry": "Ag", "relative_intensity": null, "raman_active": true, "kinetic_energy": "O 100%", "motion": "stretches Au–O"}, {"frequency_cm-1": 599, "symmetry": "Eg", "relative_intensity": null, "raman_active": true, "kinetic_energy": "O 100%", "motion": "stretches Au–O"}, {"frequency_cm-1": 601, "symmetry": "Tg", "relative_intensity": null, "raman_active": true, "kinetic_energy": "O 100%", "motion": "stretches Sc–O"}]}, "structure": {"cell": {"a": 7.845}, "sites": [["La", "2a", 0, 0, 0], ["Au", "6b", 0, 0.5, 0.5], ["Sc", "8c", 0.25, 0.25, 0.25], ["O", "24g", 0, 0.1654, 0.3018]], "relaxed_in": "r²SCAN", "starting_structure": "a calculated one from the Alexandria database"}, "ground_state": {"method": "r²SCAN", "program": "dft", "energy_above_hull_meV_per_atom": 0, "magnetic_order": "none"}, "notes_on_the_results": {"notes": ["The Born charges, as means over directions and each element's atoms, are 4.37 for La, 2.26 for Au, 4.37 for Sc and −2.39 for O. A line's dipole needn't follow from the mean Born charges, since their principal values run from 0.77 to 3.75 for Au and from −2.88 to −1.56 for O. A flat surface's strongest phonon polariton, at which the permittivity is −1, lies at 626 cm⁻¹."]}, "run_times": {"this_property": ["r²SCAN DFPT Γ-point phonons, permittivity and Born charges with their ground state (20 atoms, 4×4×4 k-mesh, further k-points of its own for the field's response): 55 s on 16 vCPUs (Intel Xeon)."]}}